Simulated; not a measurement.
{"formula": "Y2ZrCu", "space_group": "P4/mmm", "property": "orbital make-up of the electronic states", "method": {"name": "r²SCAN, with Löwdin's projections of the states", "program": "our DFT code", "known_error": "In our tests on 61 crystals, our DFT code and VASP agreed within 0.05 eV on a centre and 1 point on a share nine times in ten, but another choice of orbitals often changes a share by 10 to 60% of itself, and typically moves a centre by 0.1 eV, or by 0.3 for an early metal's d and 0.7 for a metal's p."}, "notes": ["Our DFT code projects the states on free atoms' orbitals, made orthogonal by Löwdin's method, and our own script averages over energy, so counts and shares are approximate.", "A shell's centre is the mean energy of the middle 80% of its filled states, over all its element's atoms, and its marks are the means around their 10% and 90% points. Its count includes its share of the bonds, so a formally empty shell has one too.", "Energies are from the Fermi level, and states are counted down to −12 eV, or −17 for Y 4d and Zr 4d. A shell may have gaps between its marks, so its centre is a mean and needn't be a level. Weight in a distant band can pull a mark far out, and the centre too.", "Densities of states are of both spins, and are converged to about 5%, except beside narrow peaks and in dips. Those at the Fermi level are averaged over about 0.1 eV, so beside a steep edge they take in its tail.", "The rest of the states lies in shells that aren't named, such as most elements' outer s, or in no orbital, as between the atoms. Most metals' empty p shells aren't projected on, so their neighbours' counts and shares take in part of that weight.", "The d shell of Y is wide enough to take in part of the neighbours' states, so its weight in the filled states and at the Fermi level can be too high."], "caution": "The crystal's structure or ground state is in some doubt; see the notes after the results.", "values": {"filled_shells": {"Y 4d": {"electrons_per_atom": 2.2, "centre_eV": -1.42, "lower_mark_eV": -3.4, "upper_mark_eV": -0.2}, "Zr 4d": {"electrons_per_atom": 3.1, "centre_eV": -0.85, "lower_mark_eV": -1.9, "upper_mark_eV": -0.2}, "Cu 3d": {"electrons_per_atom": 9.7, "centre_eV": -3.07, "lower_mark_eV": -3.4, "upper_mark_eV": -2.5}}, "states_at_the_fermi_level_per_eV_per_atom": 0.88, "mean_states_per_eV_per_atom_in_ranges_from_the_fermi_level": {"−1.5 to 0 eV": 1.04, "−0.3 to 0 eV": 1.13, "0 to 0.3 eV": 0.74, "0 to 1.5 eV": 0.98}, "shares_at_the_fermi_level_percent": {"Y 4d": 45, "Zr 4d": 36, "Cu 3d": 2, "the rest": 17}, "states_at_the_fermi_level_per_eV_per_atom_of_its_element": {"Y 4d": 0.78, "Zr 4d": 1.26, "Cu 3d": 0.078}}, "structure": {"cell": {"a": 3.394, "c": 8.368}, "sites": [["Y", "2g", 0, 0, 0.2853], ["Zr", "1c", 0.5, 0.5, 0], ["Cu", "1d", 0.5, 0.5, 0.5]], "relaxed_in": "r²SCAN", "starting_structure": "a calculated one from the Alexandria database"}, "ground_state": {"method": "r²SCAN", "program": "our DFT code", "energy_above_hull_meV_per_atom": 98, "magnetic_order": "antiferromagnetic", "kind_of_order_is_decided_in_this_method": false}, "notes_on_the_results": {"notes": ["Within 1.5 eV of the Fermi level the density of states, per eV and atom and averaged over about 0.1 eV, is highest (1.39) at −0.35 eV. It stays above half of that from −1.63 to +0.23 eV, which reaches beyond those 1.5 eV. Within 1.5 eV of the Fermi level it is lowest (0.67) at +0.25 eV.", "The remaining notes are on the crystal's structure and ground state.", "The magnetic order is undecided, since the lowest states are too close to rank with confidence. DFT often gives a metal weak moments that the real one lacks, so this one's may not be real."]}, "run_times": {"this_property": ["Our DFT code, r²SCAN single point with density of states (8 atoms, 320 k-points, 1,568-point k-mesh for the density of states, spin-polarised): 32 s on 16 vCPUs (Intel Xeon)."]}}